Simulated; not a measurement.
{"formula": "Cu3Au2Ga2", "space_group": "C2/m", "property": "orbital make-up of the electronic states", "method": {"name": "r²SCAN, with Löwdin's projections of the states", "program": "our DFT code", "known_error": "In our tests on 61 crystals, our DFT code and VASP agreed within 0.05 eV on a centre and 1 point on a share nine times in ten, but another choice of orbitals often changes a share by 10 to 60% of itself, and typically moves a centre by 0.1 eV, or by 0.3 for an early metal's d and 0.7 for a metal's p."}, "notes": ["Our DFT code projects the states on free atoms' orbitals, made orthogonal by Löwdin's method, and our own script averages over energy, so counts and shares are approximate.", "A shell's centre is the mean energy of the middle 80% of its filled states, over all its element's atoms, and its marks are the means around their 10% and 90% points. Its count includes its share of the bonds, so a formally empty shell has one too.", "Energies are from the Fermi level, and states are counted down to −12 eV, or −17 for Ga 4s and Ga 4p. A shell may have gaps between its marks, so its centre is a mean and needn't be a level. Weight in a distant band can pull a mark far out, and the centre too.", "Densities of states are of both spins, and are converged to about 5%, except beside narrow peaks and in dips. Those at the Fermi level are averaged over about 0.1 eV, so beside a steep edge they take in its tail.", "The rest of the states lies in shells that aren't named, such as most elements' outer s, or in no orbital, as between the atoms. Most metals' empty p shells aren't projected on, so their neighbours' counts and shares take in part of that weight.", "These states are calculated without spin–orbit coupling, which would split Au 5d."], "caution": "The crystal's structure or ground state is in some doubt; see the notes after the results.", "structure": {"cell": {"a": 8.821, "b": 3.528, "c": 6.459, "beta": 95.79}, "sites": [["Cu", "2a", 0, 0, 0], ["Cu", "4i", 0.2907, 0, 0.8854], ["Au", "4i", 0.1359, 0, 0.3976], ["Ga", "4i", 0.4152, 0, 0.2618]], "relaxed_in": "r²SCAN", "starting_structure": "a calculated one from the Alexandria database"}, "values": {"filled_shells": {"Cu 3d": {"electrons_per_atom": 9.8, "centre_eV": -3.29, "lower_mark_eV": -4.8, "upper_mark_eV": -2.3}, "Au 5d": {"electrons_per_atom": 9.6, "centre_eV": -5.31, "lower_mark_eV": -6.9, "upper_mark_eV": -3.2}, "Ga 4s": {"electrons_per_atom": 1.4, "centre_eV": -7.0, "lower_mark_eV": -10.0, "upper_mark_eV": -1.3}, "Ga 4p": {"electrons_per_atom": 2.6, "centre_eV": -4.3, "lower_mark_eV": -8.1, "upper_mark_eV": -0.7}}, "states_at_the_fermi_level_per_eV_per_atom": 0.26, "mean_states_per_eV_per_atom_in_ranges_from_the_fermi_level": {"−1.5 to 0 eV": 0.29, "−0.3 to 0 eV": 0.26, "0 to 0.3 eV": 0.25, "0 to 1.5 eV": 0.26}, "shares_at_the_fermi_level_percent": {"Ga 4p": 37, "Cu 3d": 15, "Ga 4s": 11, "Au 5d": 9, "the rest": 27}, "states_at_the_fermi_level_per_eV_per_atom_of_its_element": {"Cu 3d": 0.09, "Au 5d": 0.083, "Ga 4s": 0.1, "Ga 4p": 0.34}}, "ground_state": {"method": "r²SCAN", "program": "our DFT code", "energy_above_hull_meV_per_atom": 49, "magnetic_order": "none"}, "notes_on_the_results": {"notes": ["Within 1.5 eV of the Fermi level the density of states, per eV and atom and averaged over about 0.1 eV, is highest (0.38) at the lower end of that range. Within 1.5 eV of the Fermi level it is lowest (0.23) at +0.35 eV.", "The remaining notes are on the crystal's structure and ground state.", "The crystal's relaxation moved far from the starting structure."]}, "run_times": {"this_property": ["Our DFT code, r²SCAN single point with density of states (7 atoms, 726 k-points, 4,000-point k-mesh for the density of states): 41 s on 16 vCPUs (AMD EPYC)."]}}